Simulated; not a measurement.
{"formula": "Y3BiO7", "space_group": "P-1", "property": "point defect", "of": {"defect": "interstitial Y"}, "method": {"name": "HSE06 supercell at one k-point, with the atoms held where r²SCAN left them after a search in PBEsol, and corrected for its size", "program": "VASP 6.6.1, with our DFT code for the band gap and the permittivities, and pydefect 0.10.1 for the correction"}, "notes": ["Charges from +3 to +1 were calculated, in a supercell of 66 atoms whose images lie 9.9 Å apart. There, at one mean-value k-point, away from Γ, VASP relaxed eight defect structures with PBEsol, and then, with r²SCAN, the best at each charge that the defect held. A relaxation stops, often at its first step in the second functional, once it is predicted to gain under 4 meV more in the first or 8 meV in the second, and that gain is counted. One that runs out of steps may have up to 50 meV left. The size correction (after Kumagai and Oba) uses a static permittivity of 15 to 21 by axis.", "Only its likeliest places were calculated, so a lower one may have been missed. Only the nearest neighbours are listed, so longer bonds may be left out.", "In such a compound of Bi, HSE06's gap may be too wide as well as too narrow, and the levels' depths err with it.", "The remaining notes are on the crystal's structure and ground state.", "The gap in r²SCAN is typically 20 to 30% too narrow, by our tests."], "caution": "Some of these results are doubtful; see the notes after them.", "values": {"host_band_gap_eV": 3.05, "stable_charges": null, "transition_levels": [{"charges": "+3/+1", "above_valence_band_eV": 1.59, "below_conduction_band_eV": 1.46}, {"charges": "+1/0", "above_valence_band_eV": null, "below_conduction_band_eV": null}]}, "structure": {"cell": {"a": 6.497, "b": 6.488, "c": 7.643, "alpha": 73.1, "beta": 89.69, "gamma": 81.3}, "sites": [["Y", "2i", 0.2651, 0.4768, 0.3869], ["Y", "2i", 0.271, 0.4629, 0.8827], ["Y", "2i", 0.462, 0.9944, 0.2516], ["Bi", "1a", 0, 0, 0], ["Bi", "1b", 0, 0, 0.5], ["O", "2i", 0.0672, 0.6517, 0.6206], ["O", "2i", 0.0741, 0.6708, 0.0366], ["O", "2i", 0.1209, 0.9013, 0.2754], ["O", "2i", 0.2964, 0.0712, 0.5145], ["O", "2i", 0.2996, 0.0759, 0.9517], ["O", "2i", 0.4436, 0.3515, 0.1671], ["O", "2i", 0.4545, 0.3624, 0.6555]], "relaxed_in": "r²SCAN", "starting_structure": "a guess, made by putting other elements into another crystal's structure, and relaxing or resizing it with learned potentials"}, "ground_state": {"method": "r²SCAN", "program": "our DFT code", "energy_above_hull_meV_per_atom": 0, "magnetic_order": "none"}, "notes_on_the_results": {"notes": ["VASP then ran HSE06 on three of the defect's structures and on the perfect cell, with the atoms held. Those are the states that were stable in r²SCAN or might become so, and the hybrid hasn't tested any other charge. The valence-band top is the perfect cell's highest level, moved by r²SCAN's step from its k-point to the true top, and the gap of 3.0 eV is HSE06's by our DFT code. These values leave out spin–orbit coupling, which widens the ground state's gap by 0.04 eV.", "The study in r²SCAN has these doubts. No charge more negative than +1 was calculated. The defect may rearrange again to take more carriers, so which of those are stable isn't known. The hybrid ran only on its structures, so a level beside a charge of 0 isn't settled here either.", "As the Fermi level rises through the gap, the defect's charge seems to go from +3 to +1, then 0. (+3/+1) lies 1.59 eV above the valence-band top and 1.46 eV below the conduction-band bottom. It takes more than one electron at once (negative U), and there the charge +2 lies 0.19 eV higher. (+1/0) isn't settled: at a charge of 0, its electron might trap itself in so polar a crystal, and no distortion that would trap it was calculated. It isn't known whether the defect can turn negative.", "Counting from the valence-band top, the study from r²SCAN's energies, in the same gap, has (+3/+1) at 1.55 eV; (+1/0) not settled. Not all of that study's levels are settled.", "At a charge of +3, it has 6 O at 2.16 to 2.42 Å. At a charge of +1, it has 5 O at 2.11 to 2.37 Å, and one Bi atom has moved 1.3 Å away from it.", "The remaining notes are on the crystal's structure and ground state.", "Learned potentials relaxed some other structures of this formula and put them higher, and DFT didn't calculate them, so one may still be lower."], "on_the_method": {"known_error": "This sort of defect wasn't checked systematically, but donors' levels deeper than 0.1 eV were 0.3 eV from measured ones on average, and anion vacancies' 0.5 eV."}}, "run_times": {"this_property": ["Our DFT code, r²SCAN single point (22 atoms, 36 k-points): 11 s on 4 vCPUs (AMD EPYC).", "Our DFT code, HSE06 single point with band energies (22 atoms, 36 k-points, bands at 1 k-point): 3.3 min on 16 vCPUs (AMD EPYC).", "Our DFT code, r²SCAN single point with band energies (22 atoms, 75 k-points, bands at 4 k-points): 8 s on 16 vCPUs (AMD EPYC).", "Our DFT code, r²SCAN DFPT Γ-point phonons, permittivity and Born charges with their ground state (22 atoms, 60 k-points, further k-points of its own for the field's response): 93 s on 16 vCPUs (AMD EPYC).", "pydefect, finite-size charge corrections, 14 runs: 2 to 3 s each on 4 vCPUs, summing to 32 s.", "Its runs, timed or not, include those on the perfect crystal, and the semilocal search for the defect's structures."]}}